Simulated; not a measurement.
{"formula": "PbFeBr5", "space_group": "C2/c", "property": "electric field gradients and quadrupole couplings", "method": {"name": "r²SCAN+U+rVV10 (U = 2.5 eV on Fe)", "program": "dft", "known_error": "In our tests on 74 crystals, none a known magnet or with a U, 83 quadrupole couplings lay typically 10% from the measured ones, but small ones can be far off, and in four salts with nearly degenerate d orbitals Fe's Mössbauer splittings were mostly 1.6 to 3 times too large."}, "notes": ["The gradients are for atoms at rest. Vzz is the tensor's principal value of largest size. A coupling is the size of eQVzz/h, for the isotope's tabulated quadrupole moment Q (Stone, IAEA, INDC(NDS)-0833, 2021). A site's number counts its element's sites in the structure's order.", "Spin–orbit coupling is left out, which can move the gradients at and beside Pb. In our tests it moved some heavy elements' by next to nothing, and Bi's in Bi₂Se₃ by over half.", "We haven't compared a gradient at Pb with measurement, so the known error doesn't cover it.", "The gradients are those of the magnetic state, whose order, uneven filling of the orbitals or slight distortion can give a site a gradient or an asymmetry that the structure's symmetry forbids. Where it makes a site's atoms differ, the largest is given. An NQR line leaves out the hyperfine field of that order, which would split it.", "The remaining notes are on the crystal's structure and ground state.", "In our tests on five chlorides and bromides, the gap in r²SCAN with a U was up to 1.5 eV too narrow.", "r²SCAN+U+rVV10 can choose the wrong magnetic order, or give one to a crystal that really has none."], "caution": "Some of these results are doubtful; see the notes after them.", "structure": {"cell": {"a": 10.915, "b": 9.904, "c": 10.965, "beta": 119.25}, "sites": [["Pb", "4a", 0, 0, 0], ["Fe", "4e", 0, 0.4233, 0.25], ["Br", "4e", 0, 0.9048, 0.25], ["Br", "8f", 0.0348, 0.2995, 0.4483], ["Br", "8f", 0.1915, 0.4275, 0.8245]], "relaxed_in": "r²SCAN+U+rVV10 (U = 2.5 eV on Fe)", "starting_structure": "a calculated one from the Alexandria database"}, "values": {"sites": {"Pb": {"Vzz_1e21_V_per_m2": -28.4, "asymmetry": 0.41}, "Fe": {"Vzz_1e21_V_per_m2": 1.05, "asymmetry": 0.88}, "Br1": {"Vzz_1e21_V_per_m2": 21.5, "asymmetry": 0.31, "Vzz_axis": "along c", "isotope": "79Br", "quadrupole_coupling_size_MHz": 161, "highest_NQR_line_MHz": 81.5}, "Br2": {"Vzz_1e21_V_per_m2": 24.1, "asymmetry": 0.32, "Vzz_axis": "towards a neighbouring Fe", "isotope": "79Br", "quadrupole_coupling_size_MHz": 180, "highest_NQR_line_MHz": 91.4}, "Br3": {"Vzz_1e21_V_per_m2": 23.4, "asymmetry": 0.5, "Vzz_axis": "towards a neighbouring Fe", "isotope": "79Br", "quadrupole_coupling_size_MHz": 175, "highest_NQR_line_MHz": 90.8}}}, "ground_state": {"method": "r²SCAN+U+rVV10", "program": "dft", "energy_above_hull_meV_per_atom": 104, "magnetic_order": "antiferromagnetic"}, "notes_on_the_results": {"notes": ["By Löwdin's projections, Br1's p orbital along the axis of Vzz holds 1.65 electrons, and the two across it 1.90 each on average; Br2's p orbital along the axis of Vzz holds 1.68 electrons, and the two across it 1.89 each on average; Br3's p orbital along the axis of Vzz holds 1.68 electrons, and the two across it 1.87 each on average. These counts move charge from anions to cations, so they compare only between sites with like neighbours, and to about 0.03 electron. In our tests such counts followed large changes of a gradient, but not always those of about 10%.", "Where the asymmetry is near 1, Vzz's sign and axis say little."]}, "run_times": {"this_property": ["r²SCAN+U+rVV10 single point with electric field gradients (14 atoms, 98 k-points, spin-polarised): 1.9 min on 16 vCPUs (Intel Xeon).", "r²SCAN+U+rVV10 single point (14 atoms, 98 k-points, spin-polarised): 3.1 min on 16 vCPUs (Intel Xeon).", "Together these used 81 vCPU-minutes."]}}